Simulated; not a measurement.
{"formula": "Na4Y3MnS8", "space_group": "R-3m", "property": "band gap", "method": {"name": "HSE06, without phonons or spin–orbit coupling", "program": "The DFT code, with its own PAW data", "known_error": "In our tests on eight chalcogenides of divalent manganese, HSE06 missed the measured gap by 0.3 eV on average, and was about 1 eV too narrow in the one oxide."}, "notes": ["HSE06 can hold up moments and open a false gap in a compound that is really a metal, as many with one d electron or a mixed valence are.", "The remaining notes are on the crystal's structure and ground state.", "Without a U, r²SCAN can turn an insulating sulfide or selenide with moments into a metal, as r²SCAN did GaV₄S₈ in our tests, though most such metals had no gap in HSE06 either.", "r²SCAN can give a metal moments that are too large, or that the real one lacks, and can choose the wrong order."], "caution": "The crystal's structure or ground state is in some doubt; see the notes after the results.", "values": {"band_gap_eV": 0.22, "gap_type": null, "least_direct_gap_eV": null}, "structure": {"cell": {"a": 7.787, "c": 19.843}, "sites": [["Na", "3a", 0, 0, 0], ["Na", "9e", 0.5, 0, 0], ["Y", "9d", 0.5, 0, 0.5], ["Mn", "3b", 0, 0, 0.5], ["S", "6c", 0, 0, 0.2437], ["S", "18h", 0.1578, 0.8422, 0.5738]], "relaxed_in": "r²SCAN", "starting_structure": "a calculated one from the Alexandria database"}, "ground_state": {"method": "r²SCAN", "program": "dft", "energy_above_hull_meV_per_atom": 48, "band_gap_eV": 0.0, "magnetic_order": "ferromagnetic"}, "notes_on_the_results": {"notes": ["By itself the majority spin has a gap of 0.22 eV, and the minority spin one of 3.12.", "The band edges were sought over the whole zone, but the least direct gap wasn't.", "HSE06's state is the lowest that the DFT code found in a search among other orbitals, spin states and valences, in the ground state's cell and magnetic order.", "It lies 1.5 meV per atom below the state that HSE06 reaches without a search, which has no gap.", "So the result hangs on a very small difference in energy.", "Its orbitals appear to be complex ones, which carry currents even without spin–orbit coupling, since the DFT code gave up the symmetry between k and −k for them.", "Exact exchange can favour those in a structure that is held symmetric, whereas a distortion might favour real orbitals, with another gap.", "The search can miss a lower state, and doesn't try orders of the charges or orbitals that need a larger cell.", "The gap is from a k-mesh of 50 points, and is 6% narrower on one of 147.", "The remaining notes are on the crystal's structure and ground state.", "The Mn ions lie on a symmetry axis and, by a rough count from the net moment, may have their d level partly filled. Uniform strains that split it led to no clearly lower state, but no run started from a Jahn–Teller distortion that alternates from ion to ion. So r²SCAN could have missed a gap that needs such a distortion, or an order of the orbitals or charges."]}, "run_times": {"this_property": ["HSE06 single point (16 atoms, 50 k-points, spin-polarised): 26 s on 16 vCPUs (Intel Xeon).", "HSE06 search for a lower state of the electrons (16 atoms, 50 k-points, spin-polarised): 10 min on 16 vCPUs (Intel Xeon).", "HSE06 single point with a search for the band edges (16 atoms, 50 k-points, spin-polarised): 2.7 min on 16 vCPUs (Intel Xeon).", "HSE06 single point with a search for the band edges, on a denser k-mesh (16 atoms, 147 k-points, spin-polarised): 5.4 min on 16 vCPUs (Intel Xeon).", "Together these used 5.1 vCPU-hours."]}}